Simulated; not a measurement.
{"formula": "(HBr)2(HI)", "space_group": "Cmc2_1", "property": "effective masses", "method": {"name": "r²SCAN+rVV10 without spin–orbit coupling or phonons, as the bare bands' conductivity masses, averaged over each edge's carriers at 300 K", "program": "The DFT code and BoltzTraP2 26.3.1", "known_error": "We have no test on crystals of molecules, whose masses depend strongly on the functional, and whose real carriers often hop as small polarons."}, "notes": ["A carrier's mass is the harmonic mean over directions.", "The distance to the next band is the least at one k-point, among the states within 0.1 eV of the edge.", "Spin–orbit coupling on its heavy atoms can change the masses markedly.", "Spin–orbit coupling splits a degenerate valence top, and can make the holes' density-of-states mass lighter.", "Values are capped at 50 mₑ. A heavier mass is only rough, and the interpolation's noise can make it far too light.", "Coordinates of k are in the reciprocal axes of the conventional cell.", "The remaining notes are on the crystal's structure and ground state.", "In a crystal of molecules, the gap in r²SCAN+rVV10 was typically 35 to 45% narrower than by G₀W₀ in our tests.", "With spin–orbit coupling a gap in r²SCAN+rVV10 is usually too narrow, so it needn't be nearer the real one than the gap without."], "structure": {"cell": {"a": 18.532, "b": 5.556, "c": 5.594}, "sites": [["H", "4a", 0, 0.0501, 0], ["H", "8b", 0.172, 0.4343, 0.1093], ["I", "4a", 0, 0.2689, 0.7976], ["Br", "8b", 0.171, 0.2502, 0.2913]], "relaxed_in": "r²SCAN+rVV10", "starting_structure": "a calculated one from the Alexandria database"}, "values": {"electron_mass_mₑ": 0.46, "electron_masses_by_direction_mₑ": {"along c": 0.3, "along b": 0.31, "along a": "over 50"}, "electron_density_of_states_mass_mₑ": 1.2, "effective_density_of_conduction_states_at_300_K_per_cm3": 3.4e+19, "conduction_bottom_at": "zone-boundary point k = (1, 0, 0)", "distance_to_the_next_conduction_band_eV": 0.73, "hole_mass_mₑ": 0.76, "hole_masses_by_direction_mₑ": {"along c": 0.49, "along b": 0.53, "along a": "over 50"}, "hole_density_of_states_mass_mₑ": 4.9, "effective_density_of_valence_states_at_300_K_per_cm3": 2.8e+20, "valence_top_at": "zone-boundary point k = (0.5, 0.5, 0.5)", "distance_to_the_next_valence_band_eV": 0.0}, "ground_state": {"method": "r²SCAN+rVV10", "program": "dft", "energy_above_hull_meV_per_atom": 10, "magnetic_order": "none"}, "notes_on_the_results": {"notes": ["Electrons, whose edge lies at the zone-boundary point k = (1, 0, 0): 0.30 mₑ along c, 0.31 along b and 12000 along a, with a harmonic mean of 0.46. Their density-of-states mass, with all bands and valleys, is 1.22 mₑ. At the edge's own wavevector, the next band lies 0.95 eV higher. Among the states within 0.1 eV of the edge, that vertical distance falls to about 0.73 eV.", "Holes, whose edge lies at the zone-boundary point k = (0.5, 0.5, 0.5): 0.49 mₑ along c, 0.53 along b and 180 along a, with a harmonic mean of 0.76. Their density-of-states mass, with all bands and valleys, is 4.94 mₑ. Two bands meet at the edge, to within 5 meV."]}, "run_times": {"this_property": ["r²SCAN+rVV10 single point with band energies, 6 runs (12 atoms, 36 k-points): from 7 s (bands at 45 k-points) to 18 s (bands at 258 k-points) on 16 vCPUs (Intel Xeon), summing to 89 s.", "r²SCAN+rVV10 single point with band energies (12 atoms, 36 k-points, bands at 2 k-points): 10 s on 4 vCPUs (Intel Xeon).", "BoltzTraP2, band interpolation and Boltzmann transport (12 atoms, 5 bands, 755 irreducible k-points): 19 s on 4 vCPUs (Intel Xeon).", "Together these used 26 vCPU-minutes."]}}